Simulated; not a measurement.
{"formula": "Ag4Au3Sn2", "space_group": "C2/m", "property": "Mössbauer parameters", "of": {"nucleus": "197Au"}, "method": {"name": "r²SCAN", "program": "dft", "known_error": "Those of linear gold(I) were 11 to 38% too small, and those of square-planar gold(III) up to 1.9 mm/s off, most of all where the measured one is near zero."}, "notes": ["Spin–orbit coupling is left out, which can move the gradients at and beside Au and Sn. In our tests it moved some heavy elements' by next to nothing, and Bi's in Bi₂Se₃ by over half."], "values": {"sites": {"Au1": {"isomer_shift_mm_per_s": null, "quadrupole_splitting_mm_per_s": -1.42, "Vzz_1e21_V_per_m2": -13.2, "asymmetry": 0.26, "Vzz_axis": "at 56° to its shortest bond (to Sn)"}, "Au2": {"isomer_shift_mm_per_s": null, "quadrupole_splitting_mm_per_s": -0.69, "Vzz_1e21_V_per_m2": -6.5, "asymmetry": 0.03, "Vzz_axis": "along its bonds to Au and Sn"}}}, "structure": {"cell": {"a": 13.008, "b": 4.043, "c": 7.168, "beta": 114.25}, "sites": [["Ag", "4i", 0.2138, 0, 0.3497], ["Ag", "4i", 0.4481, 0, 0.6445], ["Au", "2a", 0, 0, 0], ["Au", "4i", 0.1202, 0, 0.6694], ["Sn", "4i", 0.3445, 0, -0.0145]], "relaxed_in": "r²SCAN", "starting_structure": "a calculated one from the Alexandria database"}, "ground_state": {"method": "r²SCAN", "program": "dft", "energy_above_hull_meV_per_atom": 81, "magnetic_order": "none"}, "notes_on_the_results": {"notes": ["The parameters are for atoms at rest. Velocities are for the γ ray of 77.3 keV. The splitting has the sign of eQVzz, for the ground level's tabulated quadrupole moment Q of +547 mb (Stone, IAEA, INDC(NDS)-0833, 2021). A site's number counts its element's sites in the structure's order.", "At Au1 the isomer shift comes out as +2.31 mm/s.", "At Au2 the isomer shift comes out as +1.15 mm/s.", "By Löwdin's projections in the DFT code, Au1's d orbitals hold 9.69 electrons, and dxy + dx²−y² − (dxz + dyz)/2 − dz² is +0.01, with z along the axis of Vzz; Au2's d orbitals hold 9.75 electrons, and dxy + dx²−y² − (dxz + dyz)/2 − dz² is +0.03, with z along the axis of Vzz. These counts move charge from anions to cations, so they compare only between sites with like neighbours, and to about 0.03 electron. A positive imbalance makes Vzz more positive, but uneven p orbitals, which aren't counted, often outweigh it.", "The isomer shift is against a source in Pt, from the density at the nucleus by a straight line that is fitted to the measured shifts of 12 sites. It misses those by nearly a fifth of their range, so the shift isn't given as a value."]}, "run_times": {"this_property": ["r²SCAN single point with electric field gradients (9 atoms, 2,400 k-points): 66 s on 16 vCPUs (Intel Xeon).", "r²SCAN single point with electric field gradients on a coarser k-mesh as a check (9 atoms, 1,125 k-points): 4.3 min on 4 vCPUs (Intel Xeon).", "r²SCAN single point (9 atoms, 560 k-points): 27 s on 16 vCPUs (Intel Xeon).", "Together these used 42 vCPU-minutes."]}}